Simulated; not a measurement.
{"formula": "Li2SrSnSe4", "space_group": "I-42m", "property": "spin–orbit splittings at the band edges", "method": {"name": "r²SCAN with spin–orbit coupling", "program": "dft", "known_error": "In our tests on 11 semiconductors with no atom heavier than tellurium, r²SCAN's split-off energies were typically 5% under the measured ones (in Carrier and Wei, arXiv:cond-mat/0403409), while its gaps are usually too narrow, and its spin splittings have had only one test against measurement (Sakano et al., arXiv:1205.3005)."}, "notes": ["The bands, and so the gap, were made self-consistent with spin–orbit coupling, with no atom moved.", "Coordinates of k are in the reciprocal axes of the conventional cell.", "The remaining notes are on the crystal's structure and ground state.", "The gap in r²SCAN+rVV10 is typically 20 to 30% too narrow, by our tests."], "values": {"r²SCAN_gap_without_the_coupling_eV": 2.08, "r²SCAN_gap_with_the_coupling_eV": 2.07, "valence_top_at": "zone-boundary point k = (0, 0, 1)", "conduction_bottom_at": "zone-boundary point k = (0, 0, 1)", "valence_spin_splitting_meV": 0, "valence_spin_splitting_coefficient_α_eV_Å": 0.11, "conduction_spin_splitting_meV": 0, "conduction_spin_splitting_coefficient_α_eV_Å": "under 0.05"}, "structure": {"cell": {"a": 7.02, "c": 8.184}, "sites": [["Li", "4d", 0, 0.5, 0.25], ["Sr", "2a", 0, 0, 0], ["Sn", "2b", 0, 0, 0.5], ["Se", "8i", 0.2089, 0.2089, 0.3242]], "relaxed_in": "r²SCAN+rVV10", "starting_structure": "a calculated one, made by putting other elements into a structure from the Materials Project or the Crystallography Open Database and relaxing it with the learned potential PET-OMat"}, "ground_state": {"method": "r²SCAN+rVV10", "program": "dft", "energy_above_hull_meV_per_atom": 0, "magnetic_order": "none"}, "notes_on_the_results": {"notes": ["Without the coupling, neither edge is a threefold level that lies clear of the other bands, so no split-off energy is given.", "Spins at the valence edge: the band's two branches lie within 1 meV of each other. Near the zone-boundary point k = (0, 0, 1) they part by 2αk, with a linear coefficient α of 0.11 eV Å across [0 0 1] and next to nothing along it. The spins turn the opposite way to k as k goes round the point, in Dresselhaus's pattern. Their component along any one axis makes up at most 50% of their squared length, with each direction of k weighted by its splitting squared. Rashba's pattern makes up 0% of the spins' squared length, with the same weights.", "Spins at the conduction edge: the band's two branches lie within 1 meV of each other. Near the zone-boundary point k = (0, 0, 1) they have no splitting that is linear in k, or one with a coefficient under 0.05 eV Å."]}, "run_times": {"this_property": ["r²SCAN single point, 2 runs (8 atoms): 7 s (75 k-points) and 12 s (192 k-points) on 4 vCPUs (Intel Xeon).", "r²SCAN single point with band energies, 2 runs (8 atoms, 75 k-points): 9 s (bands at 10 k-points) and 18 s (bands at 59 k-points) on 4 vCPUs (Intel Xeon).", "r²SCAN+SOC single point with band energies (8 atoms, 75 k-points, with a search for the band edges over many further k-points): 25 s on 16 vCPUs (Intel Xeon).", "Together these used 9.7 vCPU-minutes."]}}